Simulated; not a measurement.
{"formula": "ZrTi4Ni2", "space_group": "Cmmm", "property": "orbital make-up of the electronic states", "method": {"name": "r²SCAN, with Löwdin's projections of the states", "program": "our DFT code", "known_error": "In our tests on 61 crystals, our DFT code and VASP agreed within 0.05 eV on a centre and 1 point on a share nine times in ten, but another choice of orbitals often changes a share by 10 to 60% of itself, and typically moves a centre by 0.1 eV, or by 0.3 for an early metal's d and 0.7 for a metal's p."}, "notes": ["Our DFT code projects the states on free atoms' orbitals, made orthogonal by Löwdin's method, and our own script averages over energy, so counts and shares are approximate.", "A shell's centre is the mean energy of the middle 80% of its filled states, over all its element's atoms, and its marks are the means around their 10% and 90% points. Its count includes its share of the bonds, so a formally empty shell has one too.", "Energies are from the Fermi level, and states are counted down to −12 eV, or −17 for Zr 4d and Ti 3d. A shell may have gaps between its marks, so its centre is a mean and needn't be a level. Weight in a distant band can pull a mark far out, and the centre too.", "Densities of states are of both spins, and are converged to about 5%, except beside narrow peaks and in dips. Those at the Fermi level are averaged over about 0.1 eV, so beside a steep edge they take in its tail.", "The rest of the states lies in shells that aren't named, such as most elements' outer s, or in no orbital, as between the atoms. Most metals' empty p shells aren't projected on, so their neighbours' counts and shares take in part of that weight."], "structure": {"cell": {"a": 4.104, "b": 13.579, "c": 4.099}, "sites": [["Zr", "2a", 0, 0, 0], ["Ti", "4i", 0, 0.3226, 0], ["Ti", "4j", 0, 0.1807, 0.5], ["Ni", "4j", 0, 0.4188, 0.5]], "relaxed_in": "r²SCAN", "starting_structure": "a calculated one from the Alexandria database"}, "values": {"filled_shells": {"Zr 4d": {"electrons_per_atom": 3.1, "centre_eV": -1.6, "lower_mark_eV": -3.6, "upper_mark_eV": -0.1}, "Ti 3d": {"electrons_per_atom": 3.0, "centre_eV": -1.39, "lower_mark_eV": -3.1, "upper_mark_eV": -0.3}, "Ni 3d": {"electrons_per_atom": 8.8, "centre_eV": -2.59, "lower_mark_eV": -3.4, "upper_mark_eV": -1.4}}, "states_at_the_fermi_level_per_eV_per_atom": 1.11, "mean_states_per_eV_per_atom_in_ranges_from_the_fermi_level": {"−1.5 to 0 eV": 1.13, "−0.3 to 0 eV": 1.22, "0 to 0.3 eV": 0.74, "0 to 1.5 eV": 1.13}, "shares_at_the_fermi_level_percent": {"Ti 3d": 49, "Zr 4d": 26, "Ni 3d": 8, "the rest": 18}, "states_at_the_fermi_level_per_eV_per_atom_of_its_element": {"Zr 4d": 2.0, "Ti 3d": 0.95, "Ni 3d": 0.3}}, "ground_state": {"method": "r²SCAN", "program": "our DFT code", "energy_above_hull_meV_per_atom": 83, "magnetic_order": "none"}, "notes_on_the_results": {"notes": ["Within 1.5 eV of the Fermi level the density of states, per eV and atom and averaged over about 0.1 eV, is highest (1.79) at +1.30 eV. Within 1.5 eV of the Fermi level it is lowest (0.50) at +0.30 eV."]}, "run_times": {"this_property": ["Our DFT code, r²SCAN single point with density of states (7 atoms, 9×9×9 k-mesh, 4,624-point k-mesh for the density of states): 44 s on 16 vCPUs (Intel Xeon)."]}}